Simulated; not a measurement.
{"series": "The intrinsic stacking fault on (1 1 1) in fcc Cu(1−x)Mg(x)", "what_changes": "the composition", "about": "These values are gathered from the members' own records, and the series may have further members that aren't given here. A pair of members is compared in the methods that have both. The methods disagree on it if two put it in opposite orders, each by more than any stated margin, and it's otherwise too close to tell if one is within that margin. Signs are counted likewise. A percentage is null where the mean size is within the margin. Agreement between methods doesn't show that they're right.", "quantities": [{"quantity": "the fault's energy, in mJ/m²", "methods_and_checks": ["r²SCAN relaxed a member in the DFT code, with plane waves and PAW, and any other functional is a single point on that structure, scaled to its own volume but for HSE06 and TASK. The changes from the pure host missed their check against six measured alloys, of Cu, Ag, Ni and Ge. All fell, as measured, but five fell too far, and the median error was 91% (19 mJ/m²). In Cu that can take the energy below zero, where the measured ones stay positive. The one semiconductor was GeSi, whose measured change is within its own error. Real alloys needn't be random."], "members": [{"member": "x = 0", "r2SCAN": 48.1, "PBEsol": 46.1, "RPBE": 36.2}, {"member": "x = 0.083", "note": "Its 3 quasirandom cells span 6.3 mJ/m².", "r2SCAN": 29.2, "PBEsol": 26.2, "RPBE": 23.0}], "agreement": {"margin": 3.0, "all methods": {"on_each_member's_sign": {"agree": 2, "disagree": 0}, "on_each_pair's_order": {"agree": 1, "disagree": 0}}, "PBEsol against r2SCAN": {"on_each_member's_sign": {"agree": 2, "disagree": 0}, "on_each_pair's_order": {"agree": 1, "disagree": 0}, "mean_difference": -2.5, "mean_absolute_difference_as_percent_of_the_mean_size": 6.5, "mean_absolute_difference_in_changes_between_members_as_percent_of_their_mean_size": 5.3}, "RPBE against r2SCAN": {"on_each_member's_sign": {"agree": 2, "disagree": 0}, "on_each_pair's_order": {"agree": 1, "disagree": 0}, "mean_difference": -9.05, "mean_absolute_difference_as_percent_of_the_mean_size": 23.4, "mean_absolute_difference_in_changes_between_members_as_percent_of_their_mean_size": 30.2}}}]}